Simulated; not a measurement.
{"formula": "Ag6In3Al", "space_group": "P2_1/m", "property": "electric field gradients and quadrupole couplings", "method": {"name": "r²SCAN", "program": "dft", "known_error": "In our tests on 74 crystals, 83 quadrupole couplings of various elements lay typically 10% from the measured ones, and within 25% four times in five, though small ones can be far off."}, "notes": ["The gradients are for atoms at rest. Vzz is the tensor's principal value of largest size. A coupling is the size of eQVzz/h, for the isotope's tabulated quadrupole moment Q (Stone, IAEA, INDC(NDS)-0833, 2021). A site's number counts its element's sites in the structure's order.", "Spin–orbit coupling is left out, which can move the gradients at and beside In. In our tests it moved some heavy elements' by next to nothing, and Bi's in Bi₂Se₃ by over half."], "caution": "Some of these results are doubtful; see the notes after them.", "values": {"sites": {"Ag1": {"Vzz_1e21_V_per_m2": 2.2, "asymmetry": 0.41}, "Ag2": {"Vzz_1e21_V_per_m2": 1.9, "asymmetry": 0.26}, "Ag3": {"Vzz_1e21_V_per_m2": -0.61, "asymmetry": 0.53}, "Ag4": {"Vzz_1e21_V_per_m2": -0.88, "asymmetry": 0.17}, "Ag5": {"Vzz_1e21_V_per_m2": 0.91, "asymmetry": 0.73}, "Ag6": {"Vzz_1e21_V_per_m2": 1.36, "asymmetry": 0.51}, "In1": {"Vzz_1e21_V_per_m2": 3.82, "asymmetry": 0.94, "isotope": "115In", "quadrupole_coupling_size_MHz": 71.3, "highest_NQR_line_MHz": 11.0}, "In2": {"Vzz_1e21_V_per_m2": 0.77, "asymmetry": 0.01, "isotope": "115In", "quadrupole_coupling_size_MHz": 14.3, "highest_NQR_line_MHz": 2.39}, "In3": {"Vzz_1e21_V_per_m2": -1.46, "asymmetry": 0.97, "isotope": "115In", "quadrupole_coupling_size_MHz": 27.2, "highest_NQR_line_MHz": 4.17}, "Al": {"Vzz_1e21_V_per_m2": -0.32, "asymmetry": 0.03, "Vzz_axis": "at 50° to its shortest bond (to Ag)", "isotope": "27Al", "quadrupole_coupling_size_MHz": 1.15, "highest_NQR_line_MHz": 0.344}}}, "structure": {"cell": {"a": 9.449, "b": 4.235, "c": 9.406, "beta": 91.96}, "sites": [["Ag", "2e", 0.0007, 0.25, 0.2748], ["Ag", "2e", 0.1862, 0.25, 0.6347], ["Ag", "2e", 0.2957, 0.25, 0.3553], ["Ag", "2e", 0.3996, 0.25, 0.0566], ["Ag", "2e", 0.6104, 0.25, 0.4514], ["Ag", "2e", 0.8087, 0.25, 0.8313], ["In", "2e", 0.1027, 0.25, 0.9555], ["In", "2e", 0.5077, 0.25, 0.7384], ["In", "2e", 0.6993, 0.25, 0.1516], ["Al", "2e", 0.8991, 0.25, 0.5487]], "relaxed_in": "r²SCAN", "starting_structure": "a calculated one from the Alexandria database"}, "ground_state": {"method": "r²SCAN", "program": "dft", "energy_above_hull_meV_per_atom": 64, "magnetic_order": "none"}, "notes_on_the_results": {"notes": ["At Al, a coarser mesh of k-points changes the gradient by 19%.", "By Löwdin's projections, Al's p orbital along the axis of Vzz holds 0.91 electrons, and the two across it 0.85 each on average. These counts move charge from anions to cations, so they compare only between sites with like neighbours, and to about 0.03 electron. In our tests an imbalance of under 0.2 electron followed the gradient poorly.", "At Ag1, Ag2, Ag3, Ag4, Ag5, Ag6, In1, In2 and In3, a coarser mesh of k-points may change the gradient by up to a quarter, or by 0.04 × 10²¹ V/m² where it is small.", "Where the asymmetry is near 1, Vzz's sign and axis say little."]}, "run_times": {"this_property": ["r²SCAN single point with electric field gradients, 2 runs (20 atoms): 25 s (240 k-points) and 67 s (500 k-points) on 16 vCPUs (Intel Xeon).", "r²SCAN single point (20 atoms, 240 k-points): 71 s on 16 vCPUs (Intel Xeon).", "Together these used 43 vCPU-minutes."]}}